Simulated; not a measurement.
{"formula": "Sc2CoPt", "space_group": "P4/mmm", "property": "electric field gradients and quadrupole couplings", "method": {"name": "r²SCAN", "program": "dft", "known_error": "These runs use the DFT code's usual PAW data, as the ground state did."}, "notes": ["The gradients are for atoms at rest. Vzz is the tensor's principal value of largest size. A coupling is the size of eQVzz/h, for the isotope's tabulated quadrupole moment Q (Stone, IAEA, INDC(NDS)-0833, 2021).", "Spin–orbit coupling is left out, which can move the gradients at and beside Pt. In our tests it moved some heavy elements' by next to nothing, and Bi's in Bi₂Se₃ by over half.", "We haven't compared a gradient at Pt with measurement, so the known error doesn't cover it.", "The gradients are those of the magnetic state, whose order, uneven filling of the orbitals or slight distortion can give a site a gradient or an asymmetry that the structure's symmetry forbids. Where it makes a site's atoms differ, the largest is given. An NQR line leaves out the hyperfine field of that order, which would split it.", "The remaining notes are on the crystal's structure and ground state.", "r²SCAN puts the magnetic metals Cr, Fe and Co too low in energy beside many of their compounds, so one that has been made can seem unstable, most of all where that element is among its competing phases.", "r²SCAN can give a metal moments that are too large, or that the real one lacks, and can choose the wrong order."], "caution": "Some of these results are doubtful; see the notes after them.", "structure": {"cell": {"a": 3.235, "c": 6.373}, "sites": [["Sc", "2g", 0, 0, 0.2401], ["Co", "1c", 0.5, 0.5, 0], ["Pt", "1d", 0.5, 0.5, 0.5]], "relaxed_in": "r²SCAN", "starting_structure": "a calculated one from the Alexandria database"}, "values": {"sites": {"Sc": {"Vzz_1e21_V_per_m2": 0.53, "asymmetry": 0.0, "isotope": "45Sc", "quadrupole_coupling_size_MHz": 2.81, "highest_NQR_line_MHz": 0.602}, "Co": {"Vzz_1e21_V_per_m2": 1.35, "asymmetry": 0.0, "isotope": "59Co", "quadrupole_coupling_size_MHz": 13.7, "highest_NQR_line_MHz": 2.93}, "Pt": {"Vzz_1e21_V_per_m2": -14.6, "asymmetry": 0.0, "Vzz_axis": "along c"}}}, "ground_state": {"method": "r²SCAN", "program": "dft", "energy_above_hull_meV_per_atom": 9, "magnetic_order": "ferromagnetic"}, "notes_on_the_results": {"notes": ["By Löwdin's projections in the DFT code, Pt's d orbitals hold 9.05 electrons, and dxy + dx²−y² − (dxz + dyz)/2 − dz² is +0.05, with z along the axis of Vzz. These counts move charge from anions to cations, so they compare only between sites with like neighbours, and to about 0.03 electron. A positive imbalance makes Vzz more positive, but uneven p orbitals, which aren't counted, often outweigh it.", "The gradient at Pt is what is left of large parts that cancel.", "At Sc and Co, a coarser mesh of k-points may change the gradient by up to a quarter, or by 0.04 × 10²¹ V/m² where it is small.", "The remaining notes are on the crystal's structure and ground state.", "The crystal lies 9 meV per atom above another structure of this formula, one from the Materials Project in space group Fm-3m."]}, "run_times": {"this_property": ["r²SCAN single point with electric field gradients (4 atoms, 15,000 k-points, spin-polarised): 2.0 min on 16 vCPUs (Intel Xeon).", "r²SCAN single point with electric field gradients on a coarser k-mesh as a check (4 atoms, 5,832 k-points, spin-polarised): 3.3 min on 4 vCPUs (Intel Xeon).", "r²SCAN single point (4 atoms, 3,150 k-points, spin-polarised): 86 s on 4 vCPUs (AMD EPYC).", "Together these used 51 vCPU-minutes."]}}